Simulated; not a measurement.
{"formula": "CuIn3P2Te2", "space_group": "P-4m2", "property": "point defect", "of": {"defect": "Cu vacancy"}, "method": {"name": "DD-RSH-CAM supercell at one k-point, with the atoms held where r²SCAN+rVV10 left them after a search in PBEsol, and corrected for its size", "program": "VASP 6.6.1, with our DFT code for the band gap and the permittivities, and pydefect 0.10.1 for the correction", "known_error": "This sort of defect wasn't checked systematically, but donors' levels deeper than 0.1 eV were 0.4 eV from measured ones on average, and anion vacancies' 0.2 eV."}, "notes": ["Those differ slightly, which adds to the error of any difference between the runs, and can by itself fail a check.", "A shallow level's depth isn't the hybrid's own, since the model takes its mass and permittivity from the study in r²SCAN.", "The remaining notes are on the crystal's structure and ground state.", "The ground state's two gaps alone don't show whether spin–orbit coupling has inverted the bands.", "r²SCAN+rVV10 puts Cu's and Ag's filled d levels too high, so such a compound's gap is typically 0.6 to 1.1 eV too narrow, and can close.", "With spin–orbit coupling a gap in r²SCAN+rVV10 is usually too narrow, unless the bands are inverted, so it needn't be nearer the real one than the gap without."], "caution": "Some of these results are doubtful; see the notes after them.", "values": {"host_band_gap_eV": 0.97, "stable_charges": [0, -1], "transition_levels": [{"charges": "0/-1", "above_valence_band_eV": 0.04, "below_conduction_band_eV": 0.93, "kind": "shallow acceptor"}]}, "structure": {"cell": {"a": 4.262, "c": 12.137}, "sites": [["Cu", "1a", 0, 0, 0], ["In", "1d", 0, 0, 0.5], ["In", "2f", 0.5, 0.5, 0.2639], ["P", "2g", 0, 0.5, 0.3817], ["Te", "2g", 0, 0.5, 0.8845]], "relaxed_in": "r²SCAN+rVV10", "starting_structure": "a calculated one, made by putting other elements into a structure from the Materials Project or the Crystallography Open Database and relaxing it with the learned potential PET-OMat"}, "ground_state": {"method": "r²SCAN+rVV10", "program": "our DFT code", "energy_above_hull_meV_per_atom": 12, "magnetic_order": "none"}, "notes_on_the_results": {"notes": ["Charges from +1 to −1 were calculated, in a supercell of 48 atoms whose images lie 9.5 Å apart. There, at one mean-value k-point, away from Γ, VASP relaxed six defect structures with PBEsol, and then, with r²SCAN+rVV10, the best at each charge that the defect held. A relaxation stops, often at its first step in the second functional, once it is predicted to gain under 4 meV more in the first or 8 meV in the second, and that gain is counted. One that runs out of steps may have up to 50 meV left. The size correction (after Kumagai and Oba) uses a static permittivity of 12.0 to 12.2 by axis, from our DFT code's perturbation theory with r²SCAN. That functional gives this crystal a direct gap of only 0.32 eV, so the permittivity is a rough one, from a coarse k-mesh that avoids the points of high symmetry.", "VASP then ran DD-RSH-CAM on two of the defect's structures and on the perfect cell, with the atoms held. Those are the states that were stable in r²SCAN or might become so, and the hybrid hasn't tested any other charge. The valence-band top is the perfect cell's highest level, moved by r²SCAN's step from its k-point to the true top, and the gap of 1.0 eV is DD-RSH-CAM's by our DFT code. These values leave out spin–orbit coupling, which narrows the ground state's gap by 0.12 eV. DD-RSH-CAM's share of exact exchange falls from 100% at short range to 9% at long range, which is the inverse of the crystal's electronic permittivity, and is half way between at 0.4 Å. In our tests DD-RSH-CAM gives Cu₂O its measured gap, but makes those of CuCl, CuBr and CuI 0.5 to 0.8 eV too wide.", "As the Fermi level rises through the gap, the defect's charge goes from 0 to −1. (0/−1) is shallow: no deeper state of its hole was found, and a hydrogen-like model with a calculated band mass of 0.46 free-electron masses binds it by roughly 0.043 eV. No positive state was found to be stable in the gap.", "Counting from the valence-band top, the study from r²SCAN+rVV10's energies, in HSE06's gap of 0.8 eV, has (0/−1) shallow, about 0.043 eV from the valence-band top by a hydrogen-like model.", "At a charge of −1, its 4 nearest Te (at first 2.55 Å away) move about 0.1 Å inwards.", "In DD-RSH-CAM some of the charge is in a band at a charge of 0, so that state is left out.", "These further numbers aren't settled. A state at a charge of 0 isn't counted, since some of the charge is in a band. If it is counted, then by DD-RSH-CAM's own states, at 0 and −1, (0/−1) lies 0.17 eV above the valence-band top. The energy of so spread a hole depends on the cell. At its one k-point, the perfect crystal's highest filled level lies 0.15 eV below the valence-band top, and the hole gains up to 0.15 eV by exchange with itself."]}, "run_times": {"this_property": ["Our DFT code, r²SCAN DFPT permittivity and Born charges with their ground state (8 atoms, 243 k-points, 1,944-point k-mesh for the density and further k-points of its own for the field's response): 49 s on 16 vCPUs (AMD EPYC).", "Our DFT code, RPA@r²SCAN dielectric matrix at one q-point with its ground state (8 atoms, 4 k-points, 920 empty bands, 150 eV screening cutoff): 20 s on 16 vCPUs (AMD EPYC).", "Our DFT code, DD-RSH-CAM single point, 2 runs (8 atoms, 147 k-points): 2.1 min each on 16 vCPUs (AMD EPYC).", "Our DFT code, DD-RSH-CAM's screened stand-in single point with band energies (8 atoms, 147 k-points, bands at 3 k-points): 3.3 min on 16 vCPUs (AMD EPYC).", "Our DFT code, r²SCAN single point, 2 runs (8 atoms): 10 s (50 k-points) and 14 s (243 k-points) on 4 vCPUs (AMD EPYC).", "Our DFT code, r²SCAN single point with band energies, 4 runs (8 atoms): from 10 s (147 k-points, bands at 4 k-points) to 25 s (100 k-points, bands at 78 k-points) on 4 vCPUs (AMD EPYC), summing to 58 s.", "Our DFT code, HSE06 single point with band energies (8 atoms, 147 k-points, bands at 3 k-points): 2.2 min on 16 vCPUs (AMD EPYC).", "Our DFT code, HSE06 single point (8 atoms, 147 k-points): 69 s on 16 vCPUs (AMD EPYC).", "Our DFT code, r²SCAN DFPT permittivity and Born charges with their ground state (8 atoms, 36 k-points): 4.1 min on 4 vCPUs (AMD EPYC).", "Our DFT code, r²SCAN DFPT Γ-point phonons with their ground state (8 atoms, 36 k-points): 12 min on 4 vCPUs (AMD EPYC).", "pydefect, finite-size charge corrections, 6 runs: 2 to 3 s each on 4 vCPUs, summing to 15 s.", "Its runs, timed or not, include those on the perfect crystal, and the semilocal search for the defect's structures."]}}